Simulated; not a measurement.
{"formula": "CuAu4Al2", "space_group": "R-3m", "property": "optical response and colour of a metal", "method": {"name": "r²SCAN", "program": "dft", "known_error": "In our tests on 21 metals, its reflectance near 633 nm missed the measured one by 4 percentage points in the median, but by 19 to 28 in copper, TiN and AuAl₂, and in an earlier test by 38 in VN."}, "notes": ["The spectrum is that of independent particles, without local fields or spin–orbit coupling. The free electrons' damping isn't calculated, but taken as 0.1 eV. The transitions between bands are smeared by 0.1 eV, and their lifetimes, which would smooth peaks and dips, are left out.", "A reflectance is a flat surface's at normal incidence, and the colour is that of its mirror reflection in daylight. They and ε are means over polarisations. The film is free-standing and has that mean ε, and the sunlight is AM1.5G. The sphere is far smaller than the wavelength, and a value for a range is a mean over photon energy. The dip is the lowest clear local minimum from 390 to 750 nm, and its place is only rough.", "r²SCAN puts the filled d bands of Au too high, so any transitions from them begin too low, in a true metal by some tenths of an eV.", "The lowest plasmon is taken as the first energy at which ε₁ rises through zero with an ε₂ under 2, or under 5 if that zero is sharp."], "structure": {"cell": {"a": 4.355, "c": 21.025}, "sites": [["Cu", "3a", 0, 0, 0], ["Au", "6c", 0, 0, 0.1288], ["Au", "6c", 0, 0, 0.382], ["Al", "6c", 0, 0, 0.2523]], "relaxed_in": "r²SCAN", "starting_structure": "a calculated one from the Alexandria database"}, "values": {"unscreened_plasma_energy_of_free_electrons_eV": 7.12, "least_unscreened_plasma_energy_over_polarisations_eV": 5.42, "polarisation_of_plasmon_and_onset": "across c", "lowest_plasmon_eV": null, "interband_onset_eV": null, "reflectance_percent": {"450 nm": 61, "550 nm": 66, "633 nm": 81, "650 nm": 82}, "permittivity_at_633_nm": {"ε1": -17, "ε2": 9.1}, "dip_in_reflectance": {"wavelength_nm": 510, "reflectance_percent": 58}, "interband_ε2": {"0.5 eV": 99, "0.75 eV": 105, "1 eV": 56, "1.25 eV": 27, "1.5 eV": 14, "2 eV": 8.2, "3 eV": 10, "5 eV": 4.0}, "plasmonic_quality_−ε1/ε2_at_633_nm": 1.8, "colour_CIELAB": {"L*": 86, "a*": 9, "b*": 6, "C*": 11}, "sunlight_absorbed_by_an_opaque_piece_percent": 21, "daylight_through_a_10_nm_film_percent": 35, "width_of_hyperbolic_range_eV": 0.0, "absorption_of_a_small_sphere_in_water_um2_per_um3": {"400 to 700 nm": 18, "700 to 1350 nm": 1.6}, "mean_interband_ε2_from_800_to_2500_nm": 60}, "ground_state": {"method": "r²SCAN", "program": "dft", "energy_above_hull_meV_per_atom": 0, "magnetic_order": "none"}, "notes_on_the_results": {"notes": ["The DFT code found the electrons' ground state again for the spectrum, with its own PAW datasets, at the structure that an earlier build had relaxed. The spectrum's ε₁ includes, at each photon energy, the part from the empty bands above those that are summed, and from the atoms' cores where their datasets allow that.", "The free electrons' plasma energy is 7.12 eV (7.8 across c and 5.4 along c). The plasmon is given for light polarised across c, where the crystal conducts best. That polarisation's ε₁ first rises through zero at 7.85 eV, but with an ε₂ of 3.2 that is too damped to count as a plasmon. With such a loss a zero counts only if its width is under a fifth of its energy, and this one's width is more than that energy. That polarisation has no plasmon up to 21 eV.", "Up to 8 eV, the mean ε₂ of the transitions between bands has local peaks of 107 at 0.6 eV and 13 at 2.7 eV. For light polarised across c, the ε₂ of the transitions between bands is already over 1 at 0.3 eV, the lowest energy that is looked at, so no onset is given.", "Between 0.5 and 5 eV, a small sphere of it in water absorbs with its most prominent peak at 4.40 eV, where its cross-section for each volume is 112 μm² per μm³ and ε is −2.5 + 3.9i. The sphere's plasmon needs ε₁ near −3.5 and a small ε₂.", "From 7.50 eV to 7.85 eV, ε₁ is negative for one polarisation and positive for another. But to count as hyperbolic it has to be larger in size than ε₂ in both, and no such range is 0.05 eV wide. Within that stretch it comes nearest at 7.58 eV, where ε is −0.04 + 3.3i across c and 0.05 + 3.2i along c."]}, "run_times": {"this_property": ["r²SCAN single point with independent-particle optics (7 atoms, 500 k-points, 36 empty bands, k·p interpolation between the k-points): 19 s on 16 vCPUs (Intel Xeon)."]}}